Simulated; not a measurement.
{"formula": "MgZnS2", "space_group": "P3m1", "property": "band gap under pressure", "method": {"name": "r²SCAN, from cells of slightly less and more volume with the shape and atoms relaxed, at 0 K", "program": "dft", "known_error": "In our tests of r²SCAN on nine mostly stiff crystals without moments, the gap's dE/d ln V was on average 1.0 eV from the measured one and its dE/dP 7 meV per GPa, though a soft crystal's error per GPa can be many times that."}, "notes": ["The remaining notes are on the crystal's structure and ground state.", "The gap in r²SCAN is typically 20 to 30% too narrow, by our tests."], "values": {"gap_slope_with_pressure_meV_per_GPa": 62.7, "gap_slope_with_log_volume_eV": -4.23, "least_direct_gap_slope_with_log_volume_eV": -4.23, "hydrostatic_bulk_modulus_GPa": 67.6}, "structure": {"cell": {"a": 3.91, "c": 6.384}, "sites": [["Mg", "1a", 0, 0, 0], ["Zn", "1b", "1/3", "2/3", 0.498], ["S", "1a", 0, 0, 0.6145], ["S", "1b", "1/3", "2/3", 0.132]], "relaxed_in": "r²SCAN", "starting_structure": "a calculated one from the Open Quantum Materials Database"}, "ground_state": {"method": "r²SCAN", "program": "dft", "energy_above_hull_meV_per_atom": 32, "band_gap_eV": 3.05, "magnetic_order": "none"}, "notes_on_the_results": {"notes": ["With 2% less and more volume (steps of 0.02 in ln V), and the shape and atoms relaxed, the pressure changes by +1.41 and −1.29 GPa, which is a bulk modulus of 67.6 GPa. Each 1% of volume changes a by 0.35% and c by 0.31%.", "The r²SCAN gap changes by +85 meV when squeezed and by −84 meV when stretched, so dE/d ln V is −4.23 eV and dE/dP is 62.7 meV per GPa.", "The gap stays direct, so the least direct gap has nearly the same slope."]}, "run_times": {"this_property": ["r²SCAN relaxation in a fixed cell, 5 runs (4 atoms, 450 k-points): from 9 s (1 step) to 20 s (4 steps) on 4 vCPUs (AMD EPYC), summing to 62 s.", "r²SCAN single point with band energies, 3 runs (4 atoms, 144 k-points): from 6 s (bands at 38 k-points) to 8 s (bands at 51 k-points) on 4 vCPUs (AMD EPYC), summing to 21 s.", "Together these used 5.5 vCPU-minutes."]}}